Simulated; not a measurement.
{"formula": "Mg2In2S5", "space_group": "R3m", "property": "relaxed structure and formation energy", "method": {"name": "r²SCAN+rVV10", "program": "dft", "known_error": "On layered crystals in our tests, it missed measured formation enthalpies by 0.08 eV per atom and volumes by 1.9% on average. Its competing phases and elements may have used any of our builds. Put on one zero, their energies agreed within 0.13 meV per atom in nine of ten, but about one magnetic run in fifty ended in another state."}, "notes": ["The hull is built from a list of measured and predicted phases of these elements, in the same method. Most of those were relaxed by a learned potential and then loosely by DFT, which in a few left the potential's cell as it was.", "A label such as Mg1 counts that element's sites, in the structure's order.", "The formation energy is relative to hcp Mg, fcc In and orthorhombic S₈.", "Our list of phases has no other structure of this formula, so none was compared.", "The gap in r²SCAN+rVV10 is typically 20 to 30% too narrow, by our tests."], "structure": {"cell": {"a": 4.049, "c": 43.906}, "sites": [["Mg", "3a", 0, 0, 0], ["Mg", "3a", 0, 0, 0.1615], ["In", "3a", 0, 0, 0.4103], ["In", "3a", 0, 0, 0.5808], ["S", "3a", 0, 0, 0.0916], ["S", "3a", 0, 0, 0.2189], ["S", "3a", 0, 0, 0.3524], ["S", "3a", 0, 0, 0.4798], ["S", "3a", 0, 0, 0.9457]], "relaxed_in": "r²SCAN+rVV10", "before_relaxation": {"source": "a calculated one from the Alexandria database", "space_group": "R3m", "cell": {"a": 4.074, "c": 44.747}, "sites": [["Mg", "3a", 0, 0, 0], ["Mg", "3a", 0, 0, 0.1629], ["In", "3a", 0, 0, 0.4098], ["In", "3a", 0, 0, 0.5816], ["S", "3a", 0, 0, 0.0932], ["S", "3a", 0, 0, 0.22], ["S", "3a", 0, 0, 0.3526], ["S", "3a", 0, 0, 0.4813], ["S", "3a", 0, 0, 0.9464]]}}, "values": {"formation_energy_eV_per_atom": -1.082, "energy_above_hull_meV_per_atom": 117, "cohesive_energy_eV_per_atom": 3.78, "band_gap_eV": 1.41, "gap_is_direct": false, "least_direct_gap_eV": 1.56, "density_g_per_cm3": 3.5, "volume_Å3_per_atom": 23.09, "magnetic_order": "none", "dimensions_of_bonding": 2, "is_polar": true, "nearest_neighbours_Å": {"Mg–S": 2.38, "In–S": 2.42}, "neighbours": {"Mg1": "4 S (1 at 2.38 and 3 at 2.48 Å) [MgS₄ tetrahedron]", "Mg2": "5 S (3 at 2.43, 1 at 2.52 and 1 at 3.07 Å) [distorted MgS₅ trigonal bipyramid]", "In1": "5 S (3 at 2.42, 1 at 2.54 and 1 at 3.05 Å)", "In2": "6 S (3 at 2.65 and 3 at 2.72 Å) [InS₆ octahedron, angles 82 to 99°]", "S1": "3 In at 2.42 Å and 1 Mg at 3.07 Å", "S2 and S5": "1 Mg at 2.38 to 2.52 Å and 3 In at 2.65 to 2.72 Å", "S3": "3 Mg at 2.48 Å and 1 In at 2.54 Å", "S4": "3 Mg at 2.43 Å and 1 In at 3.05 Å"}, "lowest_mixture_of_other_formulas": [{"formula": "MgIn2S4", "space_group": "Fd-3m", "share_of_atoms": 0.778, "formation_energy_eV_per_atom": -1.055, "structure_is_from": "the Materials Project"}, {"formula": "MgS", "space_group": "Fm-3m", "share_of_atoms": 0.222, "formation_energy_eV_per_atom": -1.699, "structure_is_from": "the Materials Project"}], "energy_above_that_mixture_meV_per_atom": 117}, "notes_on_the_results": {"notes": ["DFT reaches this structure both by itself and after a learned potential has taken the relaxation's first steps. No distortion of lower symmetry was looked for, except any that an order of spins or orbitals brings, so the crystal may be unstable against one.", "Through its 4 S, Mg1 shares corners with 6 Mg (Mg–S–Mg 109°) and 6 In. Through its 5 S, Mg2 shares edges with 3 In, and corners with 6 Mg (Mg–S–Mg 113°) and 3 In. Through its 5 S, In1 shares edges with 3 Mg, and corners with 3 Mg and 6 In (In–S–In 113°). Through its 6 S, In2 shares edges with 6 In, and corners with 6 Mg.", "The strongest bonds, judged by their lengths, form layers, and the shortest contact between those is In–S at 3.05 Å. The longer bonds between the layers would make it count as three-dimensional if all were about 0.1 Å shorter, so calling it layered says little about how firmly the layers hold.", "No moments survive from a start with parallel spins.", "The band gap is indirect, from a point near k = (0.14, 0.16, 1.46) to Γ. The least direct gap lies at Γ. Here k is in the reciprocal axes of the conventional cell."]}, "run_times": {"relaxation_and_ground_state": ["The learned potential PET-MAD, first guess at the structure, which DFT may not use (9 atoms): 13 s on 4 vCPUs (AMD EPYC).", "r²SCAN+rVV10 single point, 2 runs (9 atoms, spin-polarised): 9 s (64 k-points) and 9 s (49 k-points) on 4 vCPUs (AMD EPYC).", "r²SCAN+rVV10 relaxation, 4 runs (9 atoms): from 11 s (64 k-points, 2 steps) to 20 s (64 k-points, 10 steps) on 4 vCPUs (AMD EPYC), summing to 59 s.", "r²SCAN+rVV10 relaxation (9 atoms, 200 k-points, 2 steps): 7 s on 16 vCPUs (AMD EPYC).", "r²SCAN+rVV10 single point with band energies, 3 runs (9 atoms, 64 k-points): from 8 s (bands at 26 k-points) to 17 s (bands at 19 k-points) on 4 vCPUs (AMD EPYC), summing to 37 s.", "Together these used 10 vCPU-minutes."]}}